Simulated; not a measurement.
{"formula": "YScRhPd", "space_group": "F-43m", "property": "optical response and colour of a metal", "method": {"name": "r²SCAN", "program": "dft", "known_error": "In our tests on 21 metals, its reflectance near 633 nm missed the measured one by 4 percentage points in the median, but by 19 to 28 in copper, TiN and AuAl₂, and in an earlier test by 38 in VN."}, "notes": ["The spectrum is that of independent particles, without local fields or spin–orbit coupling. The free electrons' damping isn't calculated, but taken as 0.1 eV. The transitions between bands are smeared by 0.1 eV, and their lifetimes, which would smooth peaks and dips, are left out.", "A reflectance is a flat surface's at normal incidence, and the colour is that of its mirror reflection in daylight. They and ε are means over polarisations. The film is free-standing and has that mean ε, and the sunlight is AM1.5G. The sphere is far smaller than the wavelength, and a value for a range is a mean over photon energy.", "The lowest plasmon is taken as the first energy at which ε₁ rises through zero with an ε₂ under 2, or under 5 if that zero is sharp. The strongest peak of energy loss can lie far higher. Over 8 eV ε₁ often grazes zero, so the plasmon can be many eV wide, and another zero could have counted. Its energy hasn't been tested against measurement."], "values": {"unscreened_plasma_energy_of_free_electrons_eV": 5.75, "lowest_plasmon_eV": 11.19, "interband_onset_eV": null, "reflectance_percent": {"450 nm": 33, "550 nm": 43, "633 nm": 55, "650 nm": 56}, "permittivity_at_633_nm": {"ε1": -5.0, "ε2": 10}, "interband_ε2": {"0.5 eV": 43, "0.75 eV": 39, "1 eV": 23, "1.25 eV": 13, "1.5 eV": 11, "2 eV": 9.2, "3 eV": 7.9, "5 eV": 11}, "plasmonic_quality_−ε1/ε2_at_633_nm": 0.49, "colour_CIELAB": {"L*": 73, "a*": 4, "b*": 14, "C*": 15}, "sunlight_absorbed_by_an_opaque_piece_percent": 40, "daylight_through_a_10_nm_film_percent": 45, "absorption_of_a_small_sphere_in_water_um2_per_um3": {"400 to 700 nm": 26, "700 to 1350 nm": 7.0}, "mean_interband_ε2_from_800_to_2500_nm": 24}, "structure": {"cell": {"a": 6.718}, "sites": [["Y", "4a", 0, 0, 0], ["Sc", "4b", 0.5, 0.5, 0.5], ["Rh", "4c", 0.25, 0.25, 0.25], ["Pd", "4d", 0.75, 0.75, 0.75]], "relaxed_in": "r²SCAN", "starting_structure": "a calculated one from the Alexandria database"}, "ground_state": {"method": "r²SCAN", "program": "dft", "energy_above_hull_meV_per_atom": 106, "magnetic_order": "none"}, "notes_on_the_results": {"notes": ["The mean ε₁ first rises through zero at 2.53 eV, but with an ε₂ of 7.3 that is too damped to count as a plasmon. The lowest zero that is sharp, or has little loss, is the plasmon at 11.19 eV.", "Up to 8 eV, the mean ε₂ of the transitions between bands has local peaks of 15 at 4.4 eV and 8.2 at 6.2 eV. It is already over 1 at 0.3 eV, the lowest energy that is looked at, so no onset is given. A clear window, in which it stays under 1 just above the plasmon, is looked for only where the plasmon lies under 5 eV.", "Between 0.5 and 5 eV, a small sphere of it in water absorbs with its most prominent peak at 2.50 eV, where its cross-section for each volume is 30 μm² per μm³ and ε is −0.31 + 7.5i. By 5 eV that cross-section has risen further, to 48. The sphere's plasmon needs ε₁ near −3.5 and a small ε₂."]}, "run_times": {"this_property": ["r²SCAN single point with independent-particle optics (4 atoms, 9×9×9 k-mesh, 73 bands, k·p interpolation between the k-points): 39 s on 4 vCPUs (Intel Xeon)."]}}